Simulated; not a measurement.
{"formula": "Ba4Ca3", "space_group": "I4/mmm", "property": "plasma frequency and Fermi velocity", "method": {"name": "r²SCAN", "program": "The DFT code and BoltzTraP2 26.3.1", "known_error": "In our tests on 28 metals, its plasma frequencies missed the measured ones by 13% in the median and were mostly too high, most of all in the magnets Fe and FeSn, at 1.7 and 2.6 times the measured."}, "notes": ["BoltzTraP2 interpolated the bands from 1003 irreducible k-points. The sums over the Fermi surface are at 300 K, without spin–orbit coupling. The plasma frequency is Drude's, unscreened. All electrons are taken to have one mean free path λ, which isn't calculated. Correlations that make electrons heavier are left out."], "caution": "The crystal's structure or ground state is in some doubt; see the notes after the results.", "values": {"plasma_frequency_eV": 1.49, "rms_fermi_velocity_1e5_m_per_s": 2.47, "resistivity_times_mean_free_path_1e-16_ohm_m2": 61.9, "lowest_plasma_frequency_eV": 1.39, "highest_plasma_frequency_eV": 1.66, "resistivity_times_mean_free_path_along_best_axis_1e-16_ohm_m2": 54.8, "resistivity_times_mean_free_path_along_worst_axis_1e-16_ohm_m2": 66.1}, "structure": {"cell": {"a": 4.795, "c": 34.493}, "sites": [["Ba", "4e", 0, 0, 0.2925], ["Ba", "4e", 0, 0, 0.4309], ["Ca", "2a", 0, 0, 0], ["Ca", "4e", 0, 0, 0.1384]], "relaxed_in": "r²SCAN", "starting_structure": "a calculated one from the Alexandria database"}, "ground_state": {"method": "r²SCAN", "program": "dft", "energy_above_hull_meV_per_atom": 14, "magnetic_order": "none", "kind_of_order_is_decided_in_this_method": false}, "notes_on_the_results": {"notes": ["The plasma frequency is 1.39 eV in the ab plane and 1.66 along c, with a root mean square of 1.49. On their own k-mesh, these sums have 0.79 states per eV and atom at the Fermi level.", "The resistivity times λ is 66.1 × 10⁻¹⁶ Ω m² in the ab plane and 54.8 along c, with a harmonic mean of 61.9.", "The remaining notes are on the crystal's structure and ground state.", "No moments are counted, by the atomic spheres and the net moment, but the run that gives the ground state's energy is spin-polarised, which the real crystal may not be. Its spin density's absolute value adds up to 0.50 μB per atom. Other results here may be for a state without spin. A rougher run with a net moment of 1 μB held in the primitive cell lay 27 meV per atom lower, so a state with moments probably lies lower."]}, "run_times": {"this_property": ["r²SCAN single point with band energies, 3 runs (7 atoms): from 20 s (200 k-points, bands at 30 k-points) to 33 s (128 k-points, bands at 65 k-points) on 4 vCPUs (AMD EPYC), summing to 76 s.", "r²SCAN single point with band energies, 16 runs (7 atoms): from 12 s (200 k-points, bands at 370 k-points) to 1.9 min (200 k-points, bands at 1,003 k-points, spin-polarised) on 16 vCPUs (AMD EPYC), summing to 11 min.", "BoltzTraP2, band interpolation and Boltzmann transport, 5 runs (7 atoms, 16 bands): from 4 s (30 irreducible k-points) to 12 s (1,003 irreducible k-points) on 4 vCPUs (AMD EPYC), summing to 30 s.", "Together these used 3.1 vCPU-hours."]}}